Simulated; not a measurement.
{"formula": "ZnNi2WO6", "space_group": "R3", "property": "electronic permittivity and Born charges", "method": {"name": "HSE06 perturbation theory, with the ions held, on the structure from r²SCAN+U (U = 2.4 eV on Ni and 3 eV on W), in its magnetic order", "program": "dft", "known_error": "In our tests of HSE06 on 15 magnetic insulators, beside four in which it gave no value or didn't finish, the electronic permittivity was typically 6% from the measured one, and no crystal's mean error was much over 10%, except in two compounds of Eu, whose values were 20 and 51% too high."}, "notes": ["The indices and the reflectance, at normal incidence, hold well below the gap and above the vibrations, and the polarisability is by Clausius and Mossotti's relation. A single permittivity is a mean over directions, and the single index and the reflectance follow from the mean electronic permittivity. The principal indices are listed lowest first, and the birefringence is their spread.", "Tensors have x along a and y in the plane of a and b, and a Born tensor is that of the atom at its site's listed position, with a row for each direction of the field. An element's sites are numbered in the structure's order.", "The structure's stability wasn't tested in HSE06.", "The values leave out spin–orbit coupling.", "The remaining notes are on the crystal's structure and ground state.", "In our tests on oxides of divalent Mn or Ni, the gap in r²SCAN with a U was mostly too narrow, by up to 1.8 eV.", "r²SCAN+U can choose the wrong magnetic order, or give one to a crystal that really has none."], "structure": {"cell": {"a": 5.122, "c": 13.944}, "sites": [["Zn", "3a", 0, 0, 0], ["Ni", "3a", 0, 0, 0.2232], ["Ni", "3a", 0, 0, 0.724], ["W", "3a", 0, 0, 0.522], ["O", "9b", 0.0216, 0.6843, 0.1286], ["O", "9b", 0.0441, 0.3734, 0.2879]], "relaxed_in": "r²SCAN+U (U = 2.4 eV on Ni and 3 eV on W)", "starting_structure": "a calculated one, made by putting other elements into a structure from the Materials Project or the Crystallography Open Database and relaxing it with the learned potential PET-OMat"}, "values": {"electronic_permittivity": 4.75, "refractive_index": 2.18, "principal_refractive_indices": [2.128, 2.204, 2.204], "birefringence": 0.075, "reflectance_below_the_gap": 0.138, "electronic_polarisability_Å3_per_formula_unit": 14.0, "electronic_permittivity_tensor": [[4.86, 0, 0], [0, 4.86, 0], [0, 0, 4.53]], "born_charges_e": [{"site": "Zn", "mean": 2.6, "tensor": [[2.64, -0.41, 0], [0.41, 2.64, 0], [0, 0, 2.53]]}, {"site": "Ni1", "mean": 2.0, "tensor": [[2.34, -0.1, 0], [0.1, 2.34, 0], [0, 0, 1.32]]}, {"site": "Ni2", "mean": 2.16, "tensor": [[1.92, 0.26, 0], [-0.26, 1.92, 0], [0, 0, 2.64]]}, {"site": "W", "mean": 6.93, "tensor": [[7.29, 0.21, 0], [-0.21, 7.29, 0], [0, 0, 6.2]]}, {"site": "O1", "mean": -2.31, "tensor": [[-3.48, 0.25, -0.97], [0.16, -1.5, -0.22], [-1.22, -0.19, -1.94]]}, {"site": "O2", "mean": -2.25, "tensor": [[-1.9, -0.5, 0.58], [-0.44, -2.57, 0.35], [0.5, 0.29, -2.29]]}]}, "ground_state": {"method": "r²SCAN+U", "program": "dft", "energy_above_hull_meV_per_atom": 50, "magnetic_order": "antiferromagnetic"}, "run_times": {"this_property": ["HSE06 single point (20 atoms, 25 k-points, spin-polarised): 32 s on 16 vCPUs (Intel Xeon).", "HSE06 DFPT permittivity and Born charges with their ground state (20 atoms, 25 k-points, further k-points of its own for the field's response, spin-polarised): 6.6 min on 32 vCPUs (Intel Xeon).", "Together these used 3.6 vCPU-hours."]}}